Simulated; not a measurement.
{"reaction": "MoO(OEt)4 → MoO(OEt)3 + OEt", "what": "Loss of OEt from tetraethoxooxomolybdenum as a radical, in the gas", "ligands": {"OEt": "ethoxo"}, "about": "Each species is calculated as one uncharged molecule in vacuum, in its lowest form found, whatever its form in a real solid, liquid or vapour. Molecules are chosen to fill series, and some have never been made.", "series": ["Loss of X from Mo(O)X4 as a radical, in the gas"], "method": {"program": "The DFT code, in Gaussian basis sets, with all electrons and scalar relativity (X2C).", "structures": "Shapes, conformers and spins were searched with the learned potential OrbMol-v2. The lowest few of each spin were then relaxed in PBE0-D3(BJ), which also gave the harmonic vibrations. That used x2c-TZVPPall on C and H, and the energies' basis on other atoms.", "energies": "Single points on those structures, each with a search for lower electronic states, in x2c-TZVPPall (quadruple zeta from K on) with added diffuse functions, and with no counterpoise correction. Open shells are unrestricted, and so is a singlet where that lowers it. Each species has the spin that is lowest in ωB97M-V, which is the main method. ωB97M(2) is a double hybrid. Its second-order term can fail badly for a partly filled d shell, above all in the first row.", "CCSD(T)": "On restricted Hartree–Fock orbitals, in x2c-TZVPPall, plus MP2's change on going to x2c-QZVPPall with added diffuse functions. Hf to Hg instead have cc-pwCVTZ-PP and cc-pwCVQZ-PP, with core potentials. The valence is correlated, with any shells just under it, and the rest is frozen. It isn't extrapolated to a complete basis.", "thermal_terms": "An ideal gas at 1 bar, of rigid rotors with PBE0-D3(BJ)'s unscaled harmonic vibrations. The entropy of modes under about 100 cm⁻¹ is damped by Grimme's formula. Only one conformer counts, so entropies and free energies of floppy molecules are rough. All the methods share these terms, and the spin–orbit shift.", "charges_and_bond_orders": "Intrinsic charges and spin populations come from the DFT code's own form of intrinsic atomic orbitals, and bond orders are Wiberg–Mayer indices in similar orbitals.", "spin_orbit_coupling": "Its shift is that of self-consistent two-component PBE0, in a triple-zeta basis with spin–orbit core potentials on heavy atoms. A light degenerate radical has its first-order lowering instead, and a free F, Cl or Br atom has its hydride's shift plus that lowering (an atom's from the DFT code's built-in PBE atom)."}, "check_against_measurements": "This reaction counts as unchecked, as the check had too few cases like it. On 30 measured transition metals' bond enthalpies (nearly all to F, Cl or methyl, and none of them to Zr or Hf), ωB97M-V is off by a mean of 18 kJ/mol (4.8%), and passes the marks that were set beforehand.", "check_of_the_search": "Of 139 random reactions that were searched again, with 2.5 times the effort and other random starts, 0 of 263 species and 2 of 32 saddles came out over 4 kJ/mol lower. The largest fall in a barrier was 41 kJ/mol (13%). The reaction enthalpies moved by a mean of 0.1 kJ/mol (0.04%). That leaves out 1 whose repeat hadn't ended.", "doubts": ["Some of these results are doubtful; see the notes after them."], "products_less_reactants": {"enthalpy_at_298_K_kJ_per_mol": {"ωB97M-V": 256.8, "PBE0-D3(BJ)": 258.6, "r²SCAN-D4": 288.0, "ωB97M(2)": 287.7, "CCSD(T)": 285.8}, "agreement": "The 5 values agree on its sign. They span 31 kJ/mol, or 12% of ωB97M-V's.", "its_parts_kJ_per_mol": {"ωB97M-V electronic energy": 271.9, "spin–orbit shift": -0.2, "PBE0-D3(BJ) zero-point energy": -18.6, "heating to 298 K": 3.7}, "PBE0-D3(BJ)_entropy_at_298_K_J_per_mol_K": 223, "ωB97M-V_Gibbs_energy_at_1_bar_kJ_per_mol": {"298 K": 190, "500 K": 144, "700 K": 99}, "D3(BJ)_dispersion's_part_of_PBE0's_value_kJ_per_mol": 15.2}, "the_broken_bond_in_PBE0-D3(BJ)": {"ligand": "OEt", "distances_Å": {"Mo–O": 1.905}, "bond_order": 0.79, "relaxed_force_constant_N_per_m": 296, "ligand's_intrinsic_charge_e": -0.37, "ligand's_Bader_charge_e": -0.52, "electronic_energy_to_part_the_unrelaxed_fragments_kJ_per_mol": 393, "their_relaxation_afterwards_kJ_per_mol": {"the rest": -113, "the ligand": -6}}, "ceilings_on_the_rate": {"method": "A rough ceiling, as no path was searched: the equilibrium constant, times the rate at which the two products would rejoin if every collision of hard spheres 5 Å across did so, and at most kT/h. A barrier to rejoining, a change of spin or the need to line up makes the real rate lower, perhaps by powers of ten. It's the forward rate alone, in the high-pressure limit, so a small molecule at a reactor's pressure can be far slower, and a surface far faster. The rates aren't checked against measurements, and an error of 10 kJ/mol changes one 8-fold at 300 °C. The methods share their entropies, whose error can be tenfold too, and isn't in the spread.", "200 °C": {"log10_of_the_rate_per_s": {"ωB97M-V": -6.8, "PBE0-D3(BJ)": -7.0, "r²SCAN-D4": -10.3, "ωB97M(2)": -10.2, "CCSD(T)": -10.0}, "spread_across_methods_in_powers_of_ten": 3.4, "in_ωB97M-V": {"set_by": "the products' parting", "ΔH_kJ_per_mol": 256, "log10_of_the_prefactor_of_exp(−ΔH/RT)_per_s": 21.5}}, "300 °C": {"log10_of_the_rate_per_s": {"ωB97M-V": -1.9, "PBE0-D3(BJ)": -2.0, "r²SCAN-D4": -4.7, "ωB97M(2)": -4.7, "CCSD(T)": -4.5}, "spread_across_methods_in_powers_of_ten": 2.8, "in_ωB97M-V": {"set_by": "the products' parting", "ΔH_kJ_per_mol": 255, "log10_of_the_prefactor_of_exp(−ΔH/RT)_per_s": 21.4}}, "400 °C": {"log10_of_the_rate_per_s": {"ωB97M-V": 1.6, "PBE0-D3(BJ)": 1.4, "r²SCAN-D4": -0.8, "ωB97M(2)": -0.8, "CCSD(T)": -0.7}, "spread_across_methods_in_powers_of_ten": 2.4, "in_ωB97M-V": {"set_by": "the products' parting", "ΔH_kJ_per_mol": 254, "log10_of_the_prefactor_of_exp(−ΔH/RT)_per_s": 21.3}}}, "species": [{"species": "MoO(OEt)4", "name": "tetraethoxooxomolybdenum", "formula": "C8H20MoO5", "spin": "singlet", "starts_relaxed": {"by the learned potential": 64, "by DFT, until clearly higher": 2}, "in_PBE0-D3(BJ)": {"bonds_to_the_centre": [{"ligand": "O", "count": 1, "distances_Å": {"Mo–O": 1.665}, "bond_order": 1.84, "relaxed_force_constant_N_per_m": 857, "ligand's_intrinsic_charge_e": -0.52}, {"ligand": "OEt", "count": 2, "distances_Å": {"Mo–O": 1.879}, "bond_order": 0.89, "relaxed_force_constant_N_per_m": 333, "ligand's_intrinsic_charge_e": -0.3}, {"ligand": "OEt", "count": 2, "distances_Å": {"Mo–O": 1.905}, "bond_order": 0.79, "relaxed_force_constant_N_per_m": 296, "ligand's_intrinsic_charge_e": -0.37}], "angles_degrees": {"O–Mo–O": [84, 87, 101, 115, 130, 159]}, "centre's_charge_e": {"intrinsic": 1.86, "Bader": 2.8}, "dipole_moment_D": 2.94, "highest_filled_level_eV": -7.82, "orbital_gap_eV": 5.29, "zero_point_energy_kJ_per_mol": 749.7, "entropy_at_298_K_J_per_mol_K": 595, "strongest_harmonic_infrared_bands_[cm⁻¹,km/mol]": [[574, 234], [652, 320], [1099, 254], [1108, 201], [1127, 418]], "atoms_Å": "Mo 0.000 0.000 0.000; O 0.890 -1.343 0.420; C -4.065 -0.689 0.963; C -2.956 0.054 0.257; O -1.718 -0.542 0.534; H -4.086 -1.733 0.647; H -5.030 -0.236 0.729; H -3.925 -0.661 2.045; H -2.936 1.107 0.568; H -3.100 0.039 -0.830; C 0.417 -1.531 -3.265; C -0.062 -0.125 -2.987; O -0.738 -0.036 -1.755; H 1.132 -1.853 -2.505; H -0.421 -2.230 -3.266; H 0.909 -1.577 -4.238; H -0.763 0.204 -3.761; H 0.789 0.567 -2.987; C 2.599 2.905 -1.656; C 1.292 2.461 -1.043; O 1.348 1.100 -0.709; H 2.559 3.969 -1.896; H 2.806 2.352 -2.574; H 3.422 2.736 -0.962; H 1.074 3.023 -0.127; H 0.459 2.635 -1.738; C 0.261 0.508 3.584; C -0.671 1.232 2.640; O -0.126 1.340 1.347; H 1.223 1.020 3.643; H 0.437 -0.515 3.246; H -0.172 0.467 4.586; H -0.863 2.250 2.993; H -1.632 0.707 2.589"}}, {"species": "MoO(OEt)3", "name": "triethoxooxomolybdenum", "formula": "C6H15MoO4", "spin": "doublet", "⟨S²⟩_in_ωB97M-V": 0.753, "starts_relaxed": {"by the learned potential": 64, "by DFT, until clearly higher": 3}, "in_PBE0-D3(BJ)": {"bonds_to_the_centre": [{"ligand": "O", "count": 1, "distances_Å": {"Mo–O": 1.674}, "bond_order": 1.85, "relaxed_force_constant_N_per_m": 820, "ligand's_intrinsic_charge_e": -0.58}, {"ligand": "OEt", "count": 1, "distances_Å": {"Mo–O": 1.869}, "bond_order": 0.87, "relaxed_force_constant_N_per_m": 382, "ligand's_intrinsic_charge_e": -0.36}, {"ligand": "OEt", "count": 1, "distances_Å": {"Mo–O": 1.893}, "bond_order": 0.86, "relaxed_force_constant_N_per_m": 366, "ligand's_intrinsic_charge_e": -0.37}, {"ligand": "OEt", "count": 1, "distances_Å": {"Mo–O": 1.883}, "bond_order": 0.88, "relaxed_force_constant_N_per_m": 379, "ligand's_intrinsic_charge_e": -0.36}], "angles_degrees": {"O–Mo–O": [94, 109, 110, 111, 113, 117]}, "centre's_charge_e": {"intrinsic": 1.67, "Bader": 2.47}, "centre's_intrinsic_spin_population": 0.91, "dipole_moment_D": 3.46, "highest_filled_level_eV": -5.71, "orbital_gap_eV": 4.0, "zero_point_energy_kJ_per_mol": 561.9, "entropy_at_298_K_J_per_mol_K": 539, "strongest_harmonic_infrared_bands_[cm⁻¹,km/mol]": [[921, 157], [1015, 258], [1086, 189], [1096, 214], [1120, 172]], "atoms_Å": "Mo 0.000 0.000 0.000; O 0.178 1.386 0.920; C -0.501 -3.213 -0.901; C -0.746 -2.905 0.558; O -0.394 -1.584 0.910; H 0.553 -3.080 -1.153; H -1.096 -2.561 -1.545; H -0.776 -4.247 -1.118; H -1.802 -3.047 0.811; H -0.165 -3.576 1.198; C -2.714 2.242 -1.120; C -2.608 0.736 -1.087; O -1.285 0.314 -1.355; H -2.407 2.624 -2.094; H -3.744 2.556 -0.934; H -2.075 2.688 -0.356; H -2.945 0.351 -0.115; H -3.250 0.285 -1.851; C 1.785 1.536 -2.854; C 1.458 0.083 -2.605; O 1.420 -0.202 -1.220; H 2.736 1.803 -2.391; H 1.006 2.179 -2.439; H 1.854 1.732 -3.927; H 0.497 -0.175 -3.063; H 2.225 -0.565 -3.040"}}, {"species": "OEt", "name": "ethoxyl radical", "formula": "C2H5O", "smiles": "CC[O]", "spin": "doublet", "⟨S²⟩_in_ωB97M-V": 0.754}], "notes_on_the_results": {"doubts": ["ωB97M-V's reaction energy is 29 kJ/mol below CCSD(T)'s 301 (both electronic), so the main value is unsure."]}, "run_times": ["search over shapes, conformers and spins, with the learned potential OrbMol-v2, 3 runs (8 to 34 atoms): 22 to 832 s each on 4 vCPUs (AMD EPYC).", "PBE0-D3(BJ) relaxations and vibrations, in the DFT code, 2 runs (26 to 34 atoms): 758 to 837 s each on 16 vCPUs (AMD EPYC).", "single points in four functionals, with PBE0's charges and bond orders, in the DFT code, 2 runs (26 to 34 atoms): 245 to 276 s each on 16 vCPUs (AMD EPYC).", "PBE0-D3(BJ) relaxations and vibrations, in the DFT code (8 atoms): 45 s on 4 vCPUs (AMD EPYC).", "single points in four functionals, with PBE0's charges and bond orders, in the DFT code (8 atoms): 31 s on 4 vCPUs (AMD EPYC).", "PBE0 single points without and with spin–orbit coupling, in the DFT code (34 atoms): 38 s on 16 vCPUs (AMD EPYC).", "CCSD(T) in a triple-zeta basis, and MP2 in a quadruple-zeta one, in the DFT code, 2 runs (26 to 34 atoms): 83 to 120 s each on one H200.", "PBE0 single points without and with spin–orbit coupling, in the DFT code (26 atoms): 248 s on 8 vCPUs (AMD EPYC).", "PBE0 single points without and with spin–orbit coupling, in the DFT code (8 atoms): 19 s on 4 vCPUs (AMD EPYC).", "CCSD(T) in a triple-zeta basis, and MP2 in a quadruple-zeta one, in the DFT code (8 atoms): 27 s on 8 vCPUs (AMD EPYC).", "PBE0-D3(BJ) single points of the two unrelaxed fragments, in the DFT code (26 atoms): 55 s on 8 vCPUs (AMD EPYC)."]}